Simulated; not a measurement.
{"formula": "Sc3GaO6", "space_group": "R-3", "property": "point defect", "of": {"defect": "Mg on Sc's site"}, "method": {"name": "r²SCAN supercell at one k-point, searched from several starting structures in PBEsol, relaxed in VASP, given its energies by single points in our DFT code, corrected for its size, and set against HSE06's band edges", "program": "VASP 6.6.1 for the supercells' structures, with our DFT code for their energies, our DFT code for the band edges and the permittivity, and pydefect 0.10.1 for the correction", "known_error": "Twenty-four acceptors' levels were 0.26 eV from measured ones on average, and mostly too deep, and localised holes were up to 0.8 eV too deep; formation energies were 0.5 eV off for Schottky and Frenkel pairs, nearly all in halides, and a like calculation of neutral oxygen vacancies was 0.8 eV off. All those tests but the oxygen vacancies' had VASP's energies for the supercells, and not our DFT code's. The cells weren't relaxed again in our DFT code, which would usually change the energies only slightly. A capture's relaxation and emission peak are more sensitive to that."}, "notes": ["Charges from +3 to −1 were calculated, in a supercell of 80 atoms whose images lie 10.2 Å apart. There, at one mean-value k-point, away from Γ, VASP relaxed twelve defect structures with PBEsol, and then, with r²SCAN, the best at each charge that the defect held. A relaxation stops, often at its first step in the second functional, once it is predicted to gain under 4 meV more in the first or 8 meV in the second, and that gain is counted. One that runs out of steps may have up to 50 meV left. The size correction (after Kumagai and Oba) uses a static permittivity of 12.9 to 14.4 by axis.", "The remaining notes are on the crystal's structure and ground state.", "The gap in r²SCAN is typically 20 to 30% too narrow, by our tests."], "caution": "Some of these results are doubtful; see the notes after them.", "structure": {"cell": {"a": 8.773, "c": 10.228}, "sites": [["Sc", "18f", 0.0421, 0.2673, 0.2057], ["Ga", "3a", 0, 0, 0], ["Ga", "3b", 0, 0, 0.5], ["O", "18f", 0.0253, 0.2077, 0.4006], ["O", "18f", 0.0272, 0.1867, 0.8791]], "relaxed_in": "r²SCAN", "starting_structure": "a calculated one from the Alexandria database"}, "values": {"host_band_gap_eV": 6.26, "stable_charges": null, "transition_levels": [{"charges": "+2/0", "above_valence_band_eV": null, "below_conduction_band_eV": null}, {"charges": "0/-1", "above_valence_band_eV": null, "below_conduction_band_eV": null}], "formation_energy_with_fermi_level_at_valence_band_top_eV": {"+2": null, "+1": null, "0": 2.26, "-1": 3.32}, "formation_energy_with_fermi_level_in_mid_gap_eV": 0.19, "growth_for_these_energies": {"favours_the_defect": "most", "chemical_potentials_from_elements_at_0_K_eV": {"Mg": -5.21, "Sc": -7.99}, "in_equilibrium_with": ["the phases into which the crystal would decompose, in its place", "O₂ gas at 1000 K and 1 bar", "solid Sc₂O₃ from the Materials Project", "solid MgGa₂O₄ from OQMD"]}, "unpaired_electrons": {"+2": null, "0": 1, "-1": 0}, "capture_of_a_carrier": {"charge_before": 0, "captures": "electron", "zero_phonon_line_eV": 5.21, "relaxation_energy_eV": 1.13, "mean_phonon_energy_meV": 58, "huang_rhys_factor": 19.4, "classical_barrier_to_nonradiative_capture_eV": 3.68, "emission_peak_if_radiative_eV": 4.08, "emission_width_at_300_K_eV": 0.67}}, "ground_state": {"method": "r²SCAN", "program": "our DFT code", "energy_above_hull_meV_per_atom": 11, "magnetic_order": "none"}, "notes_on_the_results": {"notes": ["Aligned by the mean electrostatic potential, HSE06's valence-band top lies 0.72 eV below r²SCAN's, and its conduction-band bottom 0.58 eV above r²SCAN's, whose gap is 4.96 eV with the supercell's settings. Unless it is said below, a deep level stays put while those edges move, so its depth changes by that edge's shift.", "The formation energies and levels are from single points in our DFT code with r²SCAN, at the same k-point, on the structures that VASP relaxed: the perfect cell's and the defect's at charges of +3, +2, +1, 0 and −1, and also as the trapped hole distorts it. The elements' energies are our DFT code's too, as the chemical potentials are. The structures, the spins, the orbitals that decide which states count and the relaxation that follows a capture are VASP's. So are r²SCAN's own gap and band edges above, and the energy by which the perfect crystal traps a carrier, which therefore compares only roughly with the energies here.", "The level (+2/0) isn't settled, since if the localised hole comes out too deep, it comes out too near the valence band. At the level (0/−1) the hole is localised on a pair of O that were 2.77 Å apart. Its energy is taken from the orbital that it empties, in the distorted cell with that orbital filled, since r²SCAN would spread it out, and moves with the valence-band top from r²SCAN to HSE06.", "At a charge of −1, it has 6 O at 2.06 to 2.22 Å, where Sc had 6 O at 2.05 to 2.18 Å. At a charge of +2, with one unpaired electron and 80% of the atoms' spin on two O, it has 5 O at 1.96 to 2.04 Å, where Sc had 6 O at 2.05 to 2.18 Å (of which 1 O is now 2.64 Å away), and lies 0.6 Å off the site, and one O atom has moved 1.2 Å off its site. At a charge of 0 the defect has the localised hole. It is shared by two O, which close from 2.77 to 2.54 Å and hold 41% and 35% of its orbital.", "At a charge of +1 it or the atoms near it can rearrange, but the best such structure that was found didn't come out stable: it has 6 O at 2.01 to 2.16 Å, where Sc had 6 O at 2.05 to 2.18 Å, and lies 0.3 Å off the site.", "These energies put the crystal 11 meV per atom above its competing phases of other formulas, which is within the functional's error, so it is taken as level with them, which narrows the chemical potentials' range or fixes them.", "At a charge of 0 the defect can capture an electron from the conduction-band bottom, which frees 5.21 eV. The atoms then move, by 1.8 amu^½ Å in mass-weighted distance, and give 1.13 eV to phonons, so the emission peaks at 4.08 eV. Of that relaxation, 0.34 eV is the correction for the cell's size, mostly for the ions' polarisation beyond it. The motion and its forces are only those within the cell. By the forces that set off that motion, the phonons' mean energy is 58 meV, and so the Huang–Rhys factor is 19. That makes the band 0.60 eV wide at half its height in the cold, and 0.67 eV at 300 K. The two states' parabolas cross 3.7 eV up, which is the classical barrier to capture without light. Any error in HSE06's gap passes into these energies. Stiff modes rule the phonons' mean energy, so the Huang–Rhys factor is a lower bound. The electron is taken from its band's edge, though by this method it first traps itself in this crystal, by perhaps 0.24 eV, which would lower the zero-phonon line by as much. In our tests in GaN, this method's emission peaks were 0.15 to 0.9 eV too low.", "By this method a hole also traps itself in the perfect crystal, by 0.46 eV, so no more than the rest of its depth binds it to the defect.", "O₂ is taken as no richer than at 1000 K and 1 bar, and all else is at 0 K. With the Fermi level less than 2.94 eV below the conduction-band bottom its energy is below zero, so it would form until it had pushed the Fermi level back.", "Only the nearest neighbours are listed, so longer bonds may be left out. HSE06 often makes so wide a gap too narrow, by a few tenths of an eV or, in the widest, by over 2 eV, so levels may lie further from one edge or both than is given, and one just inside the true gap may be missed. The edges' error also passes into the formation energies of charged states, and of those with a shallow or localised carrier.", "With two or more holes, this defect may have a lower structure than the search found, since two O atoms can then bond, and not every pair was tried. So the values that this is likeliest to change aren't given, and the others are for the structures that were found.", "The remaining notes are on the crystal's structure and ground state.", "Learned potentials relaxed some other structures of this formula and put them higher, and DFT didn't calculate them, so one may still be lower."]}, "run_times": {"this_property": ["Our DFT code, r²SCAN single point, 8 runs: from 9 s (20 atoms, 54 k-points) to 97 s (80 atoms, 1 k-point, spin-polarised) on 4 vCPUs (Intel Xeon), summing to 7.7 min.", "Our DFT code, HSE06 single point with band energies (20 atoms, 3×3×3 k-mesh, bands at 4 k-points): 95 s on 16 vCPUs (Intel Xeon).", "Our DFT code, r²SCAN single point with band energies, 2 runs (20 atoms, 81 k-points): 8 s (bands at 4 k-points) and 28 s (bands at 14 k-points) on 4 vCPUs (Intel Xeon).", "Our DFT code, r²SCAN DFPT Γ-point phonons, permittivity and Born charges with their ground state (20 atoms, 54 k-points, further k-points of its own for the field's response): 75 s on 4 vCPUs (AMD EPYC 9R45).", "pydefect, finite-size charge corrections, 22 runs: 2 to 4 s each on 4 vCPUs, summing to 54 s.", "Its runs, timed or not, include those on the perfect crystal, and any on an element, but not those behind its hull of competing phases."]}}